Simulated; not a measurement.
{"material": "amorphous Sc₀.₆Tm₀.₄O₁.₀₉N₀.₂₇ on GaN", "family": "amorphous insulators on GaN and silicon carbide", "design": {"channel": "GaN", "host": "Sc", "guest": "Tm", "share": 0.4, "nitrogen": 0.2}, "what": "one cell of amorphous Sc₀.₆Tm₀.₄O₁.₀₉N₀.₂₇", "formula": "Sc27Tm18N13O48", "method": "Quenched from the melt with the learned potential PET-MAD, which also gave the vibrations, and relaxed with its cell in r²SCAN (our DFT code). The gap with vibrations is from one snapshot, so its difference from the gap at rest is noisy. A gap is at Γ. It passes over one filled level for every 20 anions, and up to as many empty ones that are spread over fewer than ten atoms. The optical permittivity is from r²SCAN in VASP.", "check_against_measurements": {"summary": "Barriers for holes were compared with 18 photoemission values from three groups, mostly of simple oxides on GaN. A change of insulator within one group's values was 0.63 eV off, against 1.03 eV for predicting no change, but among the metal oxides alone it was hardly better than predicting no change. Barriers for electrons failed the same check (1.6 eV off, no better than no change), and oxynitrides, the interface's own dipole and the other properties are unchecked.", "properties": {"barrier for holes": {"bar": "missed, with an error in a change of 0.63 eV, where 0.5 was allowed and predicting no change gives 1.03", "least_change_taken_as_resolved": "0.65 eV"}}, "failed": {"barrier for electrons": "an error in a change of 1.63 eV, against a bar of 0.50 and 1.60 for predicting no change"}}, "known_limit": "Against 12 measured cases on GaN and SiC, ten of this method's conduction edges were within about 0.8 eV, as often high as low. MgO's was about 3 eV too low, and that of an oxide of Al and Ti 1.5 eV too high. So a change in the barrier for electrons between insulators was no better than predicting none. Where our DFT code holds a lanthanide's 4f shell in the core, it uses pslibrary's PAW files with an added f projector. That projector was set by agreement with VASP, so a repeat in VASP isn't wholly independent.", "caveats": ["The learned potential treated Tm as Lu. DFT has Tm with its 4f shell in the core, so the edges leave out any 4f levels.", "By our own rule, a cell is partly crystallised if its cations' strongest Bragg peak is over half a perfect crystal's. Glassy ones have 0.15 to 0.4 of it, and some lie between.", "The hybrid's gaps of these glasses can miss those of real films by about 2 eV either way. Silica's is 9.9 eV against a measured 8.9 (Afanas'ev and Stesmans, 2000), and MgO's barriers on GaN are 2.3 eV for holes and 0.1 for electrons, against a measured 1.2 and 2.8 (Supardan and colleagues, 2019)."], "quench_ps": 13.8, "partly_crystallised": false, "density_g_cm3": 6.167, "optical_permittivity_zz": 4.722, "gap_ev": {"r2scan": 3.293, "hse06": 4.234, "dielectric_dependent_pbe0": 4.662, "dielectric_dependent_pbe0_with_vibrations": 4.466}, "cations": {"Sc": {"anions_around": 5.519, "median_bond_angstrom": 2.124}, "Tm": {"anions_around": 6.222, "median_bond_angstrom": 2.257}}, "largest_force_left_ev_angstrom": 0.032, "structure_from_learned_potential": {"lattice_angstrom": [[11.193, 0.0, 0.0], [0.0, 11.193, 0.0], [0.0, 0.0, 11.193]], "sites_fractional": [["Tm", 0.3885, 0.2199, 0.5389], ["Tm", 0.3335, 0.958, 0.7428], ["Sc", 0.9384, 0.7357, 0.9494], ["Tm", 0.7931, 0.0729, 0.5575], ["O", 0.5885, 0.5515, 0.5707], ["Tm", 0.6908, 0.3013, 0.347], ["Tm", 0.4445, 0.6306, 0.682], ["Sc", 0.9901, 0.9965, 0.7837], ["N", 0.0854, 0.1476, 0.4034], ["O", 0.0084, 0.1743, 0.1591], ["O", 0.9331, 0.9733, 0.4614], ["Tm", 0.4942, 0.7749, 0.2219], ["N", 0.6356, 0.5029, 0.0345], ["Tm", 0.3833, 0.3754, 0.8113], ["N", 0.027, 0.382, 0.7229], ["O", 0.9931, 0.4361, 0.003], ["O", 0.5314, 0.4887, 0.789], ["O", 0.6595, 0.0463, 0.4209], ["O", 0.7697, 0.3375, 0.1659], ["Sc", 0.5673, 0.9039, 0.4929], ["Tm", 0.7075, 0.6493, 0.4525], ["Sc", 0.6303, 0.3168, 0.0454], ["N", 0.2792, 0.1204, 0.1503], ["N", 0.2749, 0.5453, 0.76], ["O", 0.563, 0.9182, 0.1131], ["Tm", 0.1518, 0.2108, 0.7465], ["Sc", 0.3083, 0.727, 0.4496], ["Sc", 0.3033, 0.9753, 0.274], ["O", 0.8124, 0.6994, 0.8106], ["Sc", 0.3189, 0.1514, 0.9742], ["Sc", 0.9465, 0.3422, 0.1449], ["O", 0.4527, 0.7089, 0.0431], ["O", 0.7039, 0.2008, 0.928], ["N", 0.4143, 0.4662, 0.2454], ["O", 0.5461, 0.3276, 0.4792], ["O", 0.1368, 0.3846, 0.2075], ["Sc", 0.2478, 0.4623, 0.3391], ["O", 0.2636, 0.0814, 0.6132], ["O", 0.4695, 0.9522, 0.3339], ["Sc", 0.6099, 0.036, 0.2449], ["Sc", 0.165, 0.2179, 0.2608], ["O", 0.3146, 0.2715, 0.3636], ["O", 0.4391, 0.0356, 0.8853], ["O", 0.275, 0.3196, 0.6454], ["Sc", 0.1926, 0.4781, 0.6056], ["Sc", 0.9927, 0.5712, 0.4083], ["O", 0.0439, 0.6334, 0.8451], ["Sc", 0.1316, 0.4668, 0.8799], ["O", 0.0678, 0.6374, 0.5876], ["N", 0.4407, 0.3129, 0.0146], ["Sc", 0.9417, 0.0767, 0.3061], ["O", 0.9414, 0.1384, 0.9152], ["O", 0.5248, 0.9822, 0.6494], ["O", 0.0055, 0.1292, 0.6472], ["O", 0.1558, 0.6214, 0.3093], ["Tm", 0.6001, 0.1118, 0.7798], ["Sc", 0.2648, 0.7406, 0.0301], ["O", 0.0181, 0.9428, 0.2007], ["Tm", 0.7893, 0.0375, 0.99], ["O", 0.4895, 0.7302, 0.4219], ["N", 0.3282, 0.547, 0.4925], ["Tm", 0.8579, 0.2837, 0.8082], ["Tm", 0.8371, 0.8191, 0.2176], ["Sc", 0.4095, 0.2791, 0.2017], ["O", 0.0842, 0.7399, 0.0802], ["Sc", 0.6662, 0.5777, 0.8713], ["Sc", 0.7093, 0.833, 0.7402], ["N", 0.94, 0.7429, 0.3623], ["O", 0.9242, 0.4987, 0.2472], ["O", 0.1975, 0.8884, 0.41], ["O", 0.6832, 0.7183, 0.2634], ["O", 0.2972, 0.813, 0.8682], ["Sc", 0.1147, 0.0148, 0.5216], ["O", 0.3283, 0.7862, 0.6212], ["Sc", 0.9262, 0.8115, 0.5298], ["Sc", 0.1097, 0.8001, 0.265], ["O", 0.667, 0.4904, 0.3362], ["Sc", 0.494, 0.4957, 0.4171], ["N", 0.2946, 0.817, 0.1996], ["Sc", 0.5103, 0.8641, 0.9474], ["O", 0.841, 0.6837, 0.0838], ["O", 0.0631, 0.8798, 0.6628], ["O", 0.9434, 0.9154, 0.9515], ["Sc", 0.629, 0.3792, 0.655], ["O", 0.0977, 0.4207, 0.4541], ["O", 0.5761, 0.2102, 0.2162], ["Tm", 0.4336, 0.5135, 0.0621], ["O", 0.563, 0.7359, 0.8059], ["O", 0.2401, 0.5568, 0.0241], ["O", 0.7667, 0.4538, 0.7802], ["N", 0.7402, 0.2286, 0.6648], ["Tm", 0.9894, 0.2804, 0.5176], ["O", 0.6618, 0.9434, 0.887], ["N", 0.174, 0.0551, 0.8767], ["Sc", 0.0665, 0.0455, 0.034], ["O", 0.2242, 0.3049, 0.8947], ["O", 0.4929, 0.2547, 0.7103], ["Sc", 0.746, 0.5459, 0.1765], ["O", 0.8528, 0.5432, 0.524], ["O", 0.7837, 0.0115, 0.1856], ["N", 0.729, 0.8197, 0.5524], ["Tm", 0.0782, 0.5572, 0.1345], ["O", 0.8212, 0.9793, 0.7263], ["Tm", 0.9188, 0.5528, 0.704], ["Tm", 0.1734, 0.7231, 0.7326], ["O", 0.848, 0.2146, 0.4081]]}, "structure_after_r2scan": {"lattice_angstrom": [[11.261, 0.045, -0.108], [0.045, 11.297, -0.035], [-0.108, -0.035, 11.017]], "sites_fractional": [["Tm", 0.3887, 0.2161, 0.5378], ["Tm", 0.3309, 0.956, 0.7413], ["Sc", 0.9418, 0.7382, 0.948], ["Tm", 0.7989, 0.0743, 0.5592], ["O", 0.5906, 0.5515, 0.5713], ["Tm", 0.692, 0.3038, 0.3473], ["Tm", 0.4453, 0.6303, 0.6798], ["Sc", 0.9908, 0.0003, 0.7871], ["N", 0.0851, 0.149, 0.4057], ["O", 0.0057, 0.1761, 0.1603], ["O", 0.9344, 0.9728, 0.4585], ["Tm", 0.496, 0.7774, 0.2244], ["N", 0.6347, 0.5014, 0.0344], ["Tm", 0.3857, 0.3729, 0.8094], ["N", 0.0298, 0.3833, 0.72], ["O", 0.9893, 0.4337, 0.9974], ["O", 0.5303, 0.4885, 0.7899], ["O", 0.6634, 0.0412, 0.4216], ["O", 0.7695, 0.3383, 0.1666], ["Sc", 0.5695, 0.9042, 0.4936], ["Tm", 0.7082, 0.647, 0.4544], ["Sc", 0.6296, 0.3153, 0.0445], ["N", 0.2679, 0.1152, 0.146], ["N", 0.275, 0.5444, 0.7616], ["O", 0.5611, 0.9167, 0.1155], ["Tm", 0.1531, 0.2109, 0.7416], ["Sc", 0.3092, 0.7278, 0.4449], ["Sc", 0.2989, 0.9744, 0.2775], ["O", 0.8143, 0.6987, 0.8108], ["Sc", 0.3174, 0.1485, 0.9711], ["Sc", 0.9458, 0.3432, 0.1422], ["O", 0.4506, 0.7082, 0.0461], ["O", 0.7061, 0.2006, 0.9266], ["N", 0.4112, 0.4611, 0.2448], ["O", 0.5438, 0.3282, 0.4775], ["O", 0.1325, 0.3853, 0.2035], ["Sc", 0.2463, 0.4631, 0.3354], ["O", 0.2612, 0.0836, 0.6136], ["O", 0.467, 0.9582, 0.3354], ["Sc", 0.6098, 0.0373, 0.2457], ["Sc", 0.1625, 0.2204, 0.262], ["O", 0.3131, 0.2706, 0.3614], ["O", 0.4397, 0.0348, 0.8833], ["O", 0.2767, 0.3199, 0.6409], ["Sc", 0.1945, 0.4785, 0.6044], ["Sc", 0.9942, 0.5714, 0.4097], ["O", 0.0463, 0.6321, 0.8473], ["Sc", 0.1335, 0.464, 0.88], ["O", 0.0653, 0.636, 0.5878], ["N", 0.4407, 0.3114, 0.0145], ["Sc", 0.9403, 0.0777, 0.3032], ["O", 0.9455, 0.1403, 0.9177], ["O", 0.5204, 0.9821, 0.647], ["O", 0.9986, 0.1309, 0.6477], ["O", 0.1539, 0.6218, 0.3089], ["Tm", 0.6024, 0.1083, 0.7786], ["Sc", 0.265, 0.7394, 0.0347], ["O", 0.0233, 0.9465, 0.2002], ["Tm", 0.7948, 0.0382, 0.9871], ["O", 0.4922, 0.7335, 0.4257], ["N", 0.3303, 0.5495, 0.4919], ["Tm", 0.8612, 0.2848, 0.8086], ["Tm", 0.8339, 0.8183, 0.2154], ["Sc", 0.4094, 0.2779, 0.2009], ["O", 0.0852, 0.7429, 0.0812], ["Sc", 0.6678, 0.5765, 0.8712], ["Sc", 0.7122, 0.8332, 0.7455], ["N", 0.9402, 0.7421, 0.3612], ["O", 0.9236, 0.4979, 0.2462], ["O", 0.1952, 0.8901, 0.4126], ["O", 0.685, 0.7175, 0.2637], ["O", 0.2985, 0.8136, 0.8716], ["Sc", 0.1117, 0.015, 0.5217], ["O", 0.3243, 0.7837, 0.6219], ["Sc", 0.9282, 0.8132, 0.5296], ["Sc", 0.1068, 0.801, 0.2665], ["O", 0.6644, 0.492, 0.3346], ["Sc", 0.4941, 0.4936, 0.4161], ["N", 0.2953, 0.8123, 0.2097], ["Sc", 0.5084, 0.8627, 0.9468], ["O", 0.8473, 0.6793, 0.0827], ["O", 0.0603, 0.8799, 0.6661], ["O", 0.9466, 0.9157, 0.9516], ["Sc", 0.6285, 0.378, 0.655], ["O", 0.0995, 0.4201, 0.4509], ["O", 0.5764, 0.2104, 0.2168], ["Tm", 0.4314, 0.5137, 0.0604], ["O", 0.566, 0.736, 0.8063], ["O", 0.237, 0.5576, 0.0277], ["O", 0.7683, 0.4538, 0.7805], ["N", 0.7408, 0.2331, 0.6609], ["Tm", 0.9871, 0.2858, 0.5168], ["O", 0.66, 0.9408, 0.8928], ["N", 0.1747, 0.0557, 0.8732], ["Sc", 0.0735, 0.0495, 0.0391], ["O", 0.2268, 0.304, 0.8924], ["O", 0.4955, 0.2526, 0.7091], ["Sc", 0.7474, 0.5448, 0.1764], ["O", 0.854, 0.5353, 0.5198], ["O", 0.7834, 0.0114, 0.1856], ["N", 0.7352, 0.8209, 0.556], ["Tm", 0.0707, 0.5603, 0.1311], ["O", 0.8126, 0.9921, 0.7385], ["Tm", 0.9183, 0.5528, 0.7047], ["Tm", 0.1734, 0.7219, 0.7343], ["O", 0.848, 0.2124, 0.4056]]}, "run_times": ["r²SCAN and HSE06 on the channel's crystal in our DFT code (4 atoms): 11 s on 16 vCPUs (Intel Xeon).", "melt, quench and vibrations of the glass with PET-MAD, 6 runs (106 atoms): 1,634 to 2,168 s each on 4 vCPUs (AMD EPYC).", "r²SCAN relaxation of the glass in our DFT code, 6 runs (106 atoms): 230 to 506 s each on 16 vCPUs (Intel Xeon).", "levels of the glass in our DFT code, once with HSE06 and twice with dielectric-dependent PBE0, 6 runs (106 atoms): 268 to 772 s each on 16 vCPUs (AMD EPYC, Intel Xeon).", "melt and quench of the insulator on the channel with PET-MAD, 10 runs (287 atoms): 569 to 1,670 s each on 16 vCPUs (AMD EPYC, Intel Xeon).", "r²SCAN relaxation of the stack in our DFT code, 10 runs (377 atoms): 504 to 1,562 s each on 16 vCPUs (Intel Xeon)."]}